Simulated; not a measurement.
{"formula": "YBiO3", "space_group": "Pnma", "property": "shifts of the vibrations at Γ with pressure", "method": {"name": "harmonic modes at Γ, from force constants by perturbation theory in r²SCAN, in cells with 2% less and more volume, with the shape and atoms relaxed", "program": "The DFT code, with our own scripts for the modes and their slopes", "known_error": "In our tests on 14 insulators without moments, half of 62 measured slopes, all under 10 cm⁻¹ per GPa, were met within 0.4, and nine in ten within 1.1."}, "notes": ["A Grüneisen parameter is −d ln ν/d ln V, and a slope is that times the frequency over the bulk modulus, both at zero pressure and 0 K.", "In our tests, two codes' Grüneisen parameters differed by up to 0.15 for lines above 170 cm⁻¹, and mostly by up to 0.4 for those from 90 to 150, and none under 90 was compared. For a line near 90 cm⁻¹ that pressure softens fast, they were −5.9 and −4.4.", "Polar modes are taken at their transverse frequencies.", "The vibrations are calculated without spin–orbit coupling, which can shift them with such heavy atoms.", "The remaining notes are on the crystal's structure and ground state.", "With spin–orbit coupling a gap in r²SCAN is usually too narrow, so it needn't be nearer the real one than the gap without."], "structure": {"cell": {"a": 6.233, "b": 8.395, "c": 5.755}, "sites": [["Y", "4a", 0, 0, 0], ["Bi", "4c", 0.0302, 0.25, 0.4875], ["O", "4c", 0.4486, 0.25, 0.6484], ["O", "8d", 0.1798, 0.567, 0.6638]], "relaxed_in": "r²SCAN", "starting_structure": "a calculated one from the Alexandria database"}, "values": {"highest_mode_slope_cm-1_per_GPa": 4.8, "highest_mode_gruneisen_parameter": 1.06, "least_gruneisen_parameter_of_modes_from_50_cm-1": -0.4, "modes": [{"frequency_cm-1": 64, "symmetry": "B1u", "allowed_in": "infrared", "gruneisen_parameter": 1.7, "slope_cm-1_per_GPa": 0.9, "kinetic_energy_and_motion": "Bi 81%, Y 16%"}, {"frequency_cm-1": 71, "symmetry": "B3u", "allowed_in": "infrared", "gruneisen_parameter": 0.8, "slope_cm-1_per_GPa": 0.4, "kinetic_energy_and_motion": "Bi 73%, Y 21%"}, {"frequency_cm-1": 74, "symmetry": "Au", "allowed_in": "neither Raman nor infrared", "gruneisen_parameter": -0.4, "slope_cm-1_per_GPa": -0.2, "kinetic_energy_and_motion": "Bi 86%"}, {"frequency_cm-1": 79, "symmetry": "B3g", "allowed_in": "Raman", "gruneisen_parameter": 0.9, "slope_cm-1_per_GPa": 0.6, "kinetic_energy_and_motion": "Bi 86%"}, {"frequency_cm-1": 85, "symmetry": "B2u", "allowed_in": "infrared", "gruneisen_parameter": 0.7, "slope_cm-1_per_GPa": 0.5, "kinetic_energy_and_motion": "O 49%, Y 35%, Bi 16%"}, {"frequency_cm-1": 90, "symmetry": "Ag", "allowed_in": "Raman", "gruneisen_parameter": 1.0, "slope_cm-1_per_GPa": 0.7, "kinetic_energy_and_motion": "Bi 97%"}, {"frequency_cm-1": 94, "symmetry": "B1g", "allowed_in": "Raman", "gruneisen_parameter": 1.0, "slope_cm-1_per_GPa": 0.8, "kinetic_energy_and_motion": "Bi 86%"}, {"frequency_cm-1": 99, "symmetry": "B2g", "allowed_in": "Raman", "gruneisen_parameter": 0.5, "slope_cm-1_per_GPa": 0.4, "kinetic_energy_and_motion": "Bi 96%"}, {"frequency_cm-1": 109, "symmetry": "B2g", "allowed_in": "Raman", "gruneisen_parameter": 2.0, "slope_cm-1_per_GPa": 1.8, "kinetic_energy_and_motion": "Bi 96%"}, {"frequency_cm-1": 113, "symmetry": "Au", "allowed_in": "neither Raman nor infrared", "gruneisen_parameter": 0.3, "slope_cm-1_per_GPa": 0.3, "kinetic_energy_and_motion": "Y 47%, O 47%"}, {"frequency_cm-1": 118, "symmetry": "Ag", "allowed_in": "Raman", "gruneisen_parameter": 1.1, "slope_cm-1_per_GPa": 1.0, "kinetic_energy_and_motion": "Bi 94%"}, {"frequency_cm-1": 134, "symmetry": "B2u", "allowed_in": "infrared", "gruneisen_parameter": -0.2, "slope_cm-1_per_GPa": -0.3, "kinetic_energy_and_motion": "Y 76%"}, {"frequency_cm-1": 134, "symmetry": "Au", "allowed_in": "neither Raman nor infrared", "gruneisen_parameter": -0.2, "slope_cm-1_per_GPa": -0.2, "kinetic_energy_and_motion": "Y 85%"}, {"frequency_cm-1": 141, "symmetry": "B3u", "allowed_in": "infrared", "gruneisen_parameter": 1.4, "slope_cm-1_per_GPa": 1.6, "kinetic_energy_and_motion": "Y 49%, Bi 31%, O 20%"}, {"frequency_cm-1": 154, "symmetry": "B1u", "allowed_in": "infrared", "gruneisen_parameter": 0.3, "slope_cm-1_per_GPa": 0.4, "kinetic_energy_and_motion": "Y 48%, O 28%, Bi 24%"}, {"frequency_cm-1": 164, "symmetry": "Au", "allowed_in": "neither Raman nor infrared", "gruneisen_parameter": -0.2, "slope_cm-1_per_GPa": -0.3, "kinetic_energy_and_motion": "Y 51%, O 49%"}, {"frequency_cm-1": 178, "symmetry": "B3u", "allowed_in": "infrared", "gruneisen_parameter": 0.29, "slope_cm-1_per_GPa": 0.4, "kinetic_energy_and_motion": "Y 57%, O 40%"}, {"frequency_cm-1": 180, "symmetry": "B2u", "allowed_in": "infrared", "gruneisen_parameter": -0.4, "slope_cm-1_per_GPa": -0.6, "kinetic_energy_and_motion": "Y 53%, O 41%"}, {"frequency_cm-1": 195, "symmetry": "B1u", "allowed_in": "infrared", "gruneisen_parameter": 0.19, "slope_cm-1_per_GPa": 0.3, "kinetic_energy_and_motion": "O 50%, Y 46%"}, {"frequency_cm-1": 206, "symmetry": "B3u", "allowed_in": "infrared", "gruneisen_parameter": 0.92, "slope_cm-1_per_GPa": 1.6, "kinetic_energy_and_motion": "O 79%, Y 16%"}, {"frequency_cm-1": 211, "symmetry": "Au", "allowed_in": "neither Raman nor infrared", "gruneisen_parameter": 1.32, "slope_cm-1_per_GPa": 2.3, "kinetic_energy_and_motion": "Y 97%"}, {"frequency_cm-1": 211, "symmetry": "B2u", "allowed_in": "infrared", "gruneisen_parameter": 1.4, "slope_cm-1_per_GPa": 2.4, "kinetic_energy_and_motion": "Y 96%"}, {"frequency_cm-1": 215, "symmetry": "B1u", "allowed_in": "infrared", "gruneisen_parameter": 0.64, "slope_cm-1_per_GPa": 1.1, "kinetic_energy_and_motion": "O 48%, Y 46%"}, {"frequency_cm-1": 216, "symmetry": "B1u", "allowed_in": "infrared", "gruneisen_parameter": 1.15, "slope_cm-1_per_GPa": 2.0, "kinetic_energy_and_motion": "Y 73%, O 18%"}, {"frequency_cm-1": 216, "symmetry": "B1g", "allowed_in": "Raman", "gruneisen_parameter": 0.56, "slope_cm-1_per_GPa": 1.0, "kinetic_energy_and_motion": "O 91%"}, {"frequency_cm-1": 222, "symmetry": "Ag", "allowed_in": "Raman", "gruneisen_parameter": 0.72, "slope_cm-1_per_GPa": 1.3, "kinetic_energy_and_motion": "O 99%"}, {"frequency_cm-1": 231, "symmetry": "B3u", "allowed_in": "infrared", "gruneisen_parameter": 1.61, "slope_cm-1_per_GPa": 3.0, "kinetic_energy_and_motion": "Y 71%, O 20%"}, {"frequency_cm-1": 235, "symmetry": "B3g", "allowed_in": "Raman", "gruneisen_parameter": -0.06, "slope_cm-1_per_GPa": -0.1, "kinetic_energy_and_motion": "O 89%"}, {"frequency_cm-1": 260, "symmetry": "B1u", "allowed_in": "infrared", "gruneisen_parameter": 0.79, "slope_cm-1_per_GPa": 1.7, "kinetic_energy_and_motion": "O 53%, Y 39%"}, {"frequency_cm-1": 265, "symmetry": "B3u", "allowed_in": "infrared", "gruneisen_parameter": -0.18, "slope_cm-1_per_GPa": -0.4, "kinetic_energy_and_motion": "Y 48%, O 42%"}, {"frequency_cm-1": 265, "symmetry": "B2g", "allowed_in": "Raman", "gruneisen_parameter": 0.59, "slope_cm-1_per_GPa": 1.3, "kinetic_energy_and_motion": "O 99%"}, {"frequency_cm-1": 270, "symmetry": "Ag", "allowed_in": "Raman", "gruneisen_parameter": 0.31, "slope_cm-1_per_GPa": 0.7, "kinetic_energy_and_motion": "O 97%"}, {"frequency_cm-1": 290, "symmetry": "B2g", "allowed_in": "Raman", "gruneisen_parameter": 0.44, "slope_cm-1_per_GPa": 1.1, "kinetic_energy_and_motion": "O 98%"}, {"frequency_cm-1": 304, "symmetry": "Au", "allowed_in": "neither Raman nor infrared", "gruneisen_parameter": 1.65, "slope_cm-1_per_GPa": 4.1, "kinetic_energy_and_motion": "O 92%; stretches Y–O"}, {"frequency_cm-1": 328, "symmetry": "B1u", "allowed_in": "infrared", "gruneisen_parameter": 1.69, "slope_cm-1_per_GPa": 4.5, "kinetic_energy_and_motion": "O 91%; stretches Y–O"}, {"frequency_cm-1": 349, "symmetry": "B2u", "allowed_in": "infrared", "gruneisen_parameter": 2.06, "slope_cm-1_per_GPa": 5.9, "kinetic_energy_and_motion": "O 93%; stretches Y–O"}, {"frequency_cm-1": 365, "symmetry": "Au", "allowed_in": "neither Raman nor infrared", "gruneisen_parameter": 2.58, "slope_cm-1_per_GPa": 7.7, "kinetic_energy_and_motion": "O 92%; stretches Y–O"}, {"frequency_cm-1": 367, "symmetry": "B1g", "allowed_in": "Raman", "gruneisen_parameter": 1.62, "slope_cm-1_per_GPa": 4.8, "kinetic_energy_and_motion": "O 98%; stretches Y–O"}, {"frequency_cm-1": 368, "symmetry": "B2u", "allowed_in": "infrared", "gruneisen_parameter": 1.77, "slope_cm-1_per_GPa": 5.3, "kinetic_energy_and_motion": "O 92%; stretches Y–O"}, {"frequency_cm-1": 377, "symmetry": "B3u", "allowed_in": "infrared", "gruneisen_parameter": 2.05, "slope_cm-1_per_GPa": 6.3, "kinetic_energy_and_motion": "O 93%; stretches Y–O"}, {"frequency_cm-1": 383, "symmetry": "Ag", "allowed_in": "Raman", "gruneisen_parameter": 1.45, "slope_cm-1_per_GPa": 4.5, "kinetic_energy_and_motion": "O 100%; stretches Y–O"}, {"frequency_cm-1": 388, "symmetry": "B2g", "allowed_in": "Raman", "gruneisen_parameter": 0.95, "slope_cm-1_per_GPa": 3.0, "kinetic_energy_and_motion": "O 97%; stretches Bi–O"}, {"frequency_cm-1": 401, "symmetry": "B1u", "allowed_in": "infrared", "gruneisen_parameter": 1.3, "slope_cm-1_per_GPa": 4.2, "kinetic_energy_and_motion": "O 97%; stretches Y–O and Bi–O"}, {"frequency_cm-1": 401, "symmetry": "B3g", "allowed_in": "Raman", "gruneisen_parameter": 1.34, "slope_cm-1_per_GPa": 4.4, "kinetic_energy_and_motion": "O 99%; stretches Y–O and Bi–O"}, {"frequency_cm-1": 405, "symmetry": "B3u", "allowed_in": "infrared", "gruneisen_parameter": 1.08, "slope_cm-1_per_GPa": 3.6, "kinetic_energy_and_motion": "O 95%; stretches Bi–O"}, {"frequency_cm-1": 407, "symmetry": "B2u", "allowed_in": "infrared", "gruneisen_parameter": 1.78, "slope_cm-1_per_GPa": 5.9, "kinetic_energy_and_motion": "O 98%; stretches Y–O"}, {"frequency_cm-1": 418, "symmetry": "Au", "allowed_in": "neither Raman nor infrared", "gruneisen_parameter": 1.52, "slope_cm-1_per_GPa": 5.2, "kinetic_energy_and_motion": "O 97%; stretches Y–O"}, {"frequency_cm-1": 418, "symmetry": "B1g", "allowed_in": "Raman", "gruneisen_parameter": 2.05, "slope_cm-1_per_GPa": 7.0, "kinetic_energy_and_motion": "O 100%; stretches Y–O"}, {"frequency_cm-1": 427, "symmetry": "Ag", "allowed_in": "Raman", "gruneisen_parameter": 1.16, "slope_cm-1_per_GPa": 4.1, "kinetic_energy_and_motion": "O 97%; stretches Bi–O"}, {"frequency_cm-1": 428, "symmetry": "B3g", "allowed_in": "Raman", "gruneisen_parameter": 1.65, "slope_cm-1_per_GPa": 5.8, "kinetic_energy_and_motion": "O 99%; stretches Y–O"}, {"frequency_cm-1": 471, "symmetry": "Ag", "allowed_in": "Raman", "gruneisen_parameter": 0.81, "slope_cm-1_per_GPa": 3.1, "kinetic_energy_and_motion": "O 98%; stretches Bi–O and Y–O"}, {"frequency_cm-1": 505, "symmetry": "B3u", "allowed_in": "infrared", "gruneisen_parameter": 0.58, "slope_cm-1_per_GPa": 2.4, "kinetic_energy_and_motion": "O 92%; stretches Bi–O"}, {"frequency_cm-1": 511, "symmetry": "B2g", "allowed_in": "Raman", "gruneisen_parameter": 0.82, "slope_cm-1_per_GPa": 3.4, "kinetic_energy_and_motion": "O 98%; stretches Bi–O"}, {"frequency_cm-1": 526, "symmetry": "B1u", "allowed_in": "infrared", "gruneisen_parameter": 0.75, "slope_cm-1_per_GPa": 3.2, "kinetic_energy_and_motion": "O 97%; stretches Bi–O"}, {"frequency_cm-1": 542, "symmetry": "B2g", "allowed_in": "Raman", "gruneisen_parameter": 1.13, "slope_cm-1_per_GPa": 5.0, "kinetic_energy_and_motion": "O 100%; stretches Y–O"}, {"frequency_cm-1": 548, "symmetry": "B3g", "allowed_in": "Raman", "gruneisen_parameter": 1.42, "slope_cm-1_per_GPa": 6.4, "kinetic_energy_and_motion": "O 100%; stretches Y–O"}, {"frequency_cm-1": 552, "symmetry": "B1g", "allowed_in": "Raman", "gruneisen_parameter": 1.06, "slope_cm-1_per_GPa": 4.8, "kinetic_energy_and_motion": "O 97%; stretches Y–O"}], "bulk_modulus_GPa": 122, "percent_change_of_axes_for_1_percent_of_volume": {"a": 0.33, "b": 0.4, "c": 0.27}}, "ground_state": {"method": "r²SCAN", "program": "dft", "energy_above_hull_meV_per_atom": 53, "magnetic_order": "none"}, "notes_on_the_results": {"notes": ["A separate calculation of its harmonic spectrum, by frozen waves, found no imaginary mode at its own wavevectors.", "The remaining notes are on the crystal's structure and ground state.", "Without spin–orbit coupling, a wide gap in r²SCAN of an oxide of Bi is typically within about 10% of the measured edge of absorption."]}, "run_times": {"this_property": ["r²SCAN relaxation in a fixed cell, 6 runs (20 atoms, 144 k-points): from 11 s (1 step) to 32 s (5 steps) on 16 vCPUs (AMD EPYC), summing to 2.2 min.", "r²SCAN DFPT Γ-point phonons with their ground state, 3 runs (20 atoms, 36 k-points): 41 to 64 s each on 16 vCPUs (Intel Xeon), summing to 2.8 min.", "Together these used 79 vCPU-minutes."]}}